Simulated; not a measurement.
{"capacitor": "A film of wurtzite AlN (0001), 8 cation planes thick, at the polar bulk's lattice, between Pt(111) electrodes, with 1 N added for each outermost cation at the top face", "model": "It's a periodic stack at 0 K, which starts as one domain with abrupt, coherent interfaces, though the search may move their outermost anions. One slab of the electrode joins the film's top to the next image's bottom, which shorts the capacitor. The cell's area is 25.0 Å², each plane has 3 of the film's cations, and the electrodes are strained onto it. Unless a change is named, the film starts stoichiometric, in whole bilayers. Polarisation is counted from the flat, layered form's, so it points to the metal-polar face.", "method": "Plane-wave PAW DFT in VASP 6.6.1 at 520 eV, with 6 irreducible k-points, Gaussian smearing of 0.15 eV and no spin. For each face the learned potential PET-MAD proposed structures, from a basin-hopping search of the registry and the outermost atoms' places, at one orientation of the electrode. Where it found several low ones, they were ranked by three DFT steps each, in a film of 6 cation planes whose middle was held as in the bulk. The whole stack's atoms and its third cell vector were then relaxed in r²SCAN+rVV10, with PET-MAD proposing the steps. Every other method is a single point on that structure. A barrier is the distance from the Fermi level to the film's band edge, extrapolated to its outermost cations along the straight line of the electrostatic potential at its middle's atoms, whose slope is the field. In a polar (001) fluorite that line is fitted with a tail from each face, which falls to 31% a plane, so its field is the one that the middle would have without the faces' distortions. r²SCAN+rVV10's edges are those of a crystal that repeats the film's middle, on a Γ-centred mesh and without spin–orbit coupling. Each other method's edges are those, moved by its difference from r²SCAN+rVV10 in the bulk. r²SCAN+rVV10, PBEsol, LDA and RPBE, whose gaps are too small, are each self-consistent in the whole stack, as is TASK, whose gap is wider. The values with HSE06's edges keep r²SCAN+rVV10's potential and Fermi level in the stack. The polarisation is the Berry phase of the crystal that repeats the middle, and the displacement field adds the electrons' response to the film's field, by PBEsol's optical permittivity. A layer's offset is null where it lacks a fifth or more of the bulk's anions. A contact is a pair within 1.2 times the sum of its covalent radii, and isn't a bond where anions lie between two metals.", "known_errors": "These ideal interfaces miss our marks against measured ones, which are rough, oxidised and full of defects. Our 52 barriers with HSE06's edges are a mean of 0.6 eV (28%) off, counting three that we couldn't calculate as wholly wrong, and their changes between electrodes 0.47 eV (94%), with 71% of signs right. In GaN the Fermi level always came out too near the valence band, by up to 1.2 eV. In our own tests, HSE06 in the whole stack differed from its edges alone by a mean of 0.15 eV, and by up to 0.7 (25%). An electrode twice as thick moved two stacks' barriers by up to 0.07 eV (3%), and Quantum ESPRESSO matched VASP's PBEsol barriers to a mean of 0.01 eV (under 1%). The barriers' changes on switching also miss our mark. Eight are a mean of 0.7 eV (130%) from measured ones, which is worse than guessing no change. SrRuO₃'s screening length on BaTiO₃ is 2.1 and 3.4 times two measured ones. An electrode twice as thick moved two stacks' changes by 0.05 eV (14 and 10%). The four built-in voltages that we checked against measurements were a mean of 1.3 V (about 190%) off, and two had the wrong sign. These energies have no measured values to be checked against. Faces of nearly the same energy can have very different barriers, and the search can miss a lower one. Between HfO₂, Hf₀.₅Zr₀.₅O₂ and ZrO₂ on one electrode, beyond the usual shift between those films, 30% of the barriers differed by over 0.25 eV (14% of their mean), and the worst by 2.5 eV, which can reverse the change on switching. So such a difference may come from the face that was found, and not from the film or electrode.", "numerical_checks": {"polarised_upwards": "The relaxation took 10 DFT points, and left a largest force of 0.010 eV/Å. A single point with spin ended with no moment over 0.05 µB. A finer k-mesh moves PBEsol's barriers by up to 0.001 eV (0.0% of its gap), and the voltage across the film from -1.059 to -1.060 V (by 0%).", "polarised_downwards": "The relaxation took 16 DFT points, and left a largest force of 0.016 eV/Å. A single point with spin ended with no moment over 0.05 µB. A finer k-mesh moves PBEsol's barriers by up to 0.039 eV (0.9% of its gap), and the voltage across the film from 0.496 to 0.469 V (by 5%)."}, "doubts": ["Some of these results are doubtful; see the notes after them."], "the_film's_bulk": {"lattice": "stress-free", "atoms_in_its_cell": 4, "that_cell's_r²SCAN+rVV10_edges_A": [3.101, 3.101, 4.968], "angles_deg": [90.0, 90.0, 120.0], "gaps_eV": {"r²SCAN+rVV10": 4.93, "PBEsol": 4.22, "LDA": 4.32, "RPBE": 4.34, "TASK": 6.01, "HSE06": 5.67}, "the_polar_phase's_r²SCAN+rVV10_polarisation_across_the_film_uC_per_cm2": 135.2, "its_PBEsol_optical_permittivity": 4.7}, "the_electrodes": {"crystal": "fcc Pt", "face": "Pt(111)", "r²SCAN+rVV10_bulk_a_b_c_A": [3.935, 3.935, 3.935], "principal_strains_to_fit_the_film_percent": [-3.5, -3.5], "atomic_planes": 5, "atoms_in_its_first_plane": {"Pt": 4}}, "on_switching": {"about": "Each polarity has its own lowest interfaces, so these include any change in their bonding or registry, which a real electrode may not follow. The effective screening length is ε₀ times the barrier's change over the displacement field's, and is negative where that bonding outweighs the imperfect screening.", "the_bottom_electrode": {"electron_barrier_with_the_polarisation_pointing_away_less_towards_it_eV": {"r²SCAN+rVV10": -0.1, "PBEsol": -0.07, "LDA": -0.04, "RPBE": -0.08, "TASK": -0.13, "the_methods_agree_in_sign": "too close to tell", "PBEsol_on_a_finer_k-mesh": -0.11}, "r²SCAN+rVV10_effective_screening_length_A": -0.003}, "the_top_electrode": {"electron_barrier_with_the_polarisation_pointing_away_less_towards_it_eV": {"r²SCAN+rVV10": 1.74, "PBEsol": 1.63, "LDA": 1.59, "RPBE": 1.68, "TASK": 1.88, "the_methods_agree_in_sign": "yes", "PBEsol_on_a_finer_k-mesh": 1.64}, "r²SCAN+rVV10_effective_screening_length_A": 0.059}, "built-in_voltage_as_the_top's_electron_barrier_less_the_bottom's_interpolated_to_no_displacement_field_V": {"r²SCAN+rVV10": -0.32, "PBEsol": -0.29, "LDA": -0.3, "RPBE": -0.29, "TASK": -0.35, "the_methods_agree_in_sign": "yes"}, "mean_of_the_two_electron_barriers_upwards_less_downwards_eV": {"r²SCAN+rVV10": -0.92, "PBEsol": -0.85, "LDA": -0.82, "RPBE": -0.88, "TASK": -1.0, "the_methods_agree_in_sign": "yes"}, "energy_polarised_upwards_less_downwards_J_per_m2": {"the_methods_agree_in_sign": "no", "PBEsol_on_a_finer_k-mesh": -0.6}}, "what_the_change_does": {"about": "These are against the same capacitor with no change. The changed face was searched afresh, so they include any change in its reconstruction or registry, which can outweigh a small change's own effect. The N comes from N₂ at 0 K, with no zero-point energy or correction of the molecule's binding.", "without_the_change": "It stays polar, with 100% of the bulk's polarisation across its middle.", "polarised_upwards": {"outcome": "It stays polar, with 98% of the bulk's polarisation across its middle.", "shift_of_the_top's_electron_barrier_eV": {"r²SCAN+rVV10": -1.17, "PBEsol": -1.08, "LDA": -1.05, "RPBE": -1.11, "TASK": -1.28, "the_methods_agree_in_sign": "yes"}, "energy_of_the_change_eV_for_each_atom_added": {"r²SCAN+rVV10": 1.05, "PBEsol": 0.97, "LDA": 0.6, "RPBE": 1.6, "the_methods_agree_in_sign": "yes", "PBEsol_on_a_finer_k-mesh": 0.99}}, "polarised_downwards": {"outcome": "It stays polar, with 99% of the bulk's polarisation across its middle.", "shift_of_the_top's_electron_barrier_eV": {"r²SCAN+rVV10": 0.56, "PBEsol": 0.52, "LDA": 0.49, "RPBE": 0.56, "TASK": 0.6, "the_methods_agree_in_sign": "yes"}, "energy_of_the_change_eV_for_each_atom_added": {"r²SCAN+rVV10": 1.49, "PBEsol": 1.31, "LDA": 1.18, "RPBE": 1.37, "the_methods_agree_in_sign": "yes", "PBEsol_on_a_finer_k-mesh": 1.31}}}, "polarised_upwards": {"outcome": "It stays polar, with 98% of the bulk's polarisation across its middle.", "between_the_outermost_cation_planes_A": 17.35, "barriers_at_the_bottom_and_top_eV": {"HSE06's edges on r²SCAN+rVV10's line-up": {"for_electrons": [3.52, 2.39], "for_holes": [2.11, 3.25]}, "r²SCAN+rVV10": {"for_electrons": [3.43, 2.29], "for_holes": [1.47, 2.6]}, "PBEsol": {"for_electrons": [2.93, 1.87], "for_holes": [1.26, 2.32]}, "LDA": {"for_electrons": [3.04, 1.98], "for_holes": [1.24, 2.31]}, "RPBE": {"for_electrons": [2.99, 1.91], "for_holes": [1.31, 2.4]}, "TASK": {"for_electrons": [4.33, 3.11], "for_holes": [1.65, 2.86]}, "PBEsol_on_a_finer_k-mesh": {"for_electrons": [2.93, 1.87], "for_holes": [1.26, 2.32]}}, "upward_field_in_the_film_MV_per_cm": {"r²SCAN+rVV10": -6.5, "PBEsol": -6.1, "LDA": -6.1, "RPBE": -6.2, "TASK": -7.0}, "r²SCAN+rVV10_in_the_middle": {"upward_polarisation_of_its_structure_at_no_field_uC_per_cm2": 131.9, "upward_displacement_field_uC_per_cm2": 129.2, "strain_across_the_film_percent": -0.3}, "r²SCAN+rVV10_cation_planes_from_the_bottom": {"height_A": [0.0, 2.49, 4.96, 7.44, 9.92, 12.39, 14.87, 17.35], "cations'_offset_above_their_layer's_anions_A": [0.49, 0.57, 0.57, 0.57, 0.57, 0.57, 0.57, 0.57], "that_offset_in_the_bulk_A": [0.59, 0.59, 0.59, 0.59, 0.59, 0.59, 0.59, 0.59], "states_at_the_Fermi_level_per_eV_and_cation": [0.0065, 0.001, 0.00011, 1.2e-05, 8.6e-06, 0.00011, 0.00061, 0.0045], "cations'_mean_Bader_charge_e": [2.4, 2.4, 2.4, 2.4, 2.4, 2.4, 2.4, 2.4]}, "r²SCAN+rVV10_interfaces": {"bottom": {"outermost_cations_to_the_electrode's_first_plane_A": 2.62, "that_plane's_buckling_A": 0.34, "outermost_non-metals'_heights_beyond_those_cations_A": {"N": [0.48, 0.49, 0.51]}, "contacts_from_the_film_to_the_electrode": [{"pair": "N–Pt", "per_nm2": 12.0, "shortest_and_mean_A": [2.17, 2.17]}, {"pair": "Al–Pt", "per_nm2": 28.0, "shortest_and_mean_A": [2.76, 2.99]}], "Bader_charge_of_the_electrode's_nearer_half_e_per_nm2": 1.06, "outermost_non-metals'_mean_Bader_charges_e": {"N": -1.95}, "search": "PET-MAD relaxed 192 structures, and DFT tried 2. In J/m² over the chosen one they had 0.00, 0.04 in r²SCAN+rVV10, roughly, and 0.00, 0.05 on PET-MAD."}, "top": {"outermost_cations_to_the_electrode's_first_plane_A": 3.37, "that_plane's_buckling_A": 0.24, "outermost_non-metals'_heights_beyond_those_cations_A": {"N": [-0.67, -0.52, -0.51, 1.63, 1.7, 2.07]}, "contacts_from_the_film_to_the_electrode": [{"pair": "N–Pt", "per_nm2": 24.0, "shortest_and_mean_A": [1.97, 2.04]}], "bonds_between_non-metals": [{"pair": "N–N", "per_nm2": 4.0, "shortest_and_mean_A": [1.3, 1.3]}], "Bader_charge_of_the_electrode's_nearer_half_e_per_nm2": 3.24, "outermost_non-metals'_mean_Bader_charges_e": {"N": -1.61}, "search": "PET-MAD relaxed 192 structures, and DFT tried 3. In J/m² over the chosen one they had 0.00, 0.15, 0.16 in r²SCAN+rVV10, roughly, and 0.00, 0.17, 0.20 on PET-MAD."}}, "r²SCAN+rVV10_structure": {"formula": "N27Al24Pt20", "cell_A": [[0.0, 5.371, 0.0], [-4.651, 2.685, 0.0], [1.122, 1.439, 33.057]], "atoms_x_y_z_A": "Pt -1.80 5.80 -5.18; Pt -4.18 4.44 -5.07; Pt -4.09 7.15 -5.01; Pt -1.79 3.15 -4.96; Pt -2.96 5.18 -2.87; Pt -0.73 1.09 -2.56; Pt -2.97 2.61 -2.54; Pt -0.55 3.75 -2.53; N -1.37 6.09 -0.51; N -4.58 6.09 -0.49; N -2.98 3.31 -0.48; Al -2.98 5.16 -0.11; Al -4.53 7.85 0.06; Al -1.43 2.48 0.06; N -2.98 5.17 1.85; N -4.53 7.85 1.95; N -1.43 2.48 1.95; Al -2.98 3.39 2.48; Al -1.44 6.05 2.49; Al -4.52 6.05 2.49; N -2.98 3.39 4.39; N -4.52 6.06 4.39; N -1.44 6.06 4.40; Al -4.53 7.85 4.96; Al -1.43 2.48 4.96; Al -2.98 5.17 4.98; N -4.53 7.85 6.87; N -1.43 2.48 6.87; N -2.98 5.17 6.88; Al -1.43 6.06 7.44; Al -2.98 3.38 7.44; Al -4.53 6.06 7.44; N -1.43 6.06 9.35; N -2.98 3.38 9.35; N -4.53 6.06 9.35; Al -4.53 7.86 9.92; Al -1.43 2.48 9.92; Al -2.98 5.17 9.92; N -4.53 7.86 11.82; N -1.43 2.48 11.82; N -2.97 5.17 11.84; Al -4.53 6.07 12.38; Al -1.42 6.06 12.40; Al -2.97 3.37 12.40; N -4.55 6.07 14.28; N -2.97 3.36 14.31; N -1.41 6.06 14.32; Al -3.00 5.18 14.82; Al -4.51 7.84 14.90; Al -1.41 2.48 14.90; N -3.03 5.19 16.68; N -4.49 7.85 16.83; N -1.41 2.47 16.84; Al -1.46 6.02 17.28; Al -2.95 3.43 17.31; Al -4.51 6.05 17.47; N -1.77 5.28 18.98; N -2.43 4.15 19.05; N -4.52 5.90 19.42; Pt -1.51 3.09 20.62; Pt -3.82 4.42 20.62; Pt -3.80 7.16 20.80; Pt -1.47 5.81 20.86; Pt -2.95 3.12 23.05; Pt -0.61 1.80 23.06; Pt -2.95 5.81 23.22; Pt -0.63 4.46 23.25; Pt -1.81 1.18 25.55; Pt -4.15 5.22 25.56; Pt -1.83 3.87 25.61; Pt -4.14 2.52 25.63"}}, "polarised_downwards": {"outcome": "It stays polar, with 99% of the bulk's polarisation across its middle.", "between_the_outermost_cation_planes_A": 17.4, "barriers_at_the_bottom_and_top_eV": {"HSE06's edges on r²SCAN+rVV10's line-up": {"for_electrons": [3.62, 4.13], "for_holes": [2.03, 1.52]}, "r²SCAN+rVV10": {"for_electrons": [3.53, 4.04], "for_holes": [1.38, 0.88]}, "PBEsol": {"for_electrons": [3.0, 3.5], "for_holes": [1.21, 0.71]}, "LDA": {"for_electrons": [3.09, 3.58], "for_holes": [1.22, 0.73]}, "RPBE": {"for_electrons": [3.07, 3.59], "for_holes": [1.25, 0.73]}, "TASK": {"for_electrons": [4.46, 4.99], "for_holes": [1.54, 1.01]}, "PBEsol_on_a_finer_k-mesh": {"for_electrons": [3.04, 3.51], "for_holes": [1.17, 0.7]}}, "upward_field_in_the_film_MV_per_cm": {"r²SCAN+rVV10": 2.9, "PBEsol": 2.8, "LDA": 2.8, "RPBE": 3.0, "TASK": 3.1}, "r²SCAN+rVV10_in_the_middle": {"upward_polarisation_of_its_structure_at_no_field_uC_per_cm2": -133.8, "upward_displacement_field_uC_per_cm2": -132.5, "strain_across_the_film_percent": -0.1}, "r²SCAN+rVV10_cation_planes_from_the_bottom": {"height_A": [0.0, 2.53, 5.01, 7.49, 9.97, 12.45, 14.93, 17.4], "cations'_offset_above_their_layer's_anions_A": [-0.62, -0.58, -0.58, -0.58, -0.58, -0.58, -0.58, -0.58], "that_offset_in_the_bulk_A": [-0.59, -0.59, -0.59, -0.59, -0.59, -0.59, -0.59, -0.59], "states_at_the_Fermi_level_per_eV_and_cation": [0.0084, 0.0039, 0.00056, 0.0001, 2.3e-05, 1.8e-05, 0.00016, 0.00036], "cations'_mean_Bader_charge_e": [2.35, 2.4, 2.4, 2.4, 2.4, 2.4, 2.4, 2.39]}, "r²SCAN+rVV10_interfaces": {"bottom": {"outermost_cations_to_the_electrode's_first_plane_A": 2.36, "that_plane's_buckling_A": 0.11, "outermost_non-metals'_heights_beyond_those_cations_A": {"N": [-0.64, -0.62, -0.61]}, "contacts_from_the_film_to_the_electrode": [{"pair": "Al–Pt", "per_nm2": 28.0, "shortest_and_mean_A": [2.48, 2.75]}], "Bader_charge_of_the_electrode's_nearer_half_e_per_nm2": -6.76, "outermost_non-metals'_mean_Bader_charges_e": {"N": -2.35}, "search": "PET-MAD relaxed 192 structures, and DFT tried 2. In J/m² over the chosen one they had 0.00, 0.01 in r²SCAN+rVV10, roughly, and 0.00, 0.01 on PET-MAD."}, "top": {"outermost_cations_to_the_electrode's_first_plane_A": 5.48, "that_plane's_buckling_A": 0.17, "outermost_non-metals'_heights_beyond_those_cations_A": {"N": [0.53, 0.54, 0.66, 1.91, 3.03, 4.29]}, "contacts_from_the_film_to_the_electrode": [{"pair": "N–Pt", "per_nm2": 12.0, "shortest_and_mean_A": [1.95, 1.96]}], "bonds_between_non-metals": [{"pair": "N–N", "per_nm2": 8.0, "shortest_and_mean_A": [1.12, 1.19]}], "Bader_charge_of_the_electrode's_nearer_half_e_per_nm2": 2.58, "outermost_non-metals'_mean_Bader_charges_e": {"N": -1.02}, "search": "PET-MAD relaxed 192 structures, and DFT tried 4. In J/m² over the chosen one they had 0.00, 0.03, 0.05, 0.13 in r²SCAN+rVV10, roughly, and 0.00, 0.00, 0.01, 0.02 on PET-MAD."}}, "r²SCAN+rVV10_structure": {"formula": "N27Al24Pt20", "cell_A": [[0.0, 5.371, 0.0], [-4.651, 2.685, 0.0], [-1.376, -0.19, 34.954]], "atoms_x_y_z_A": "Pt -2.08 5.35 -7.26; Pt -4.40 4.02 -7.25; Pt -4.40 6.70 -7.24; Pt -2.07 2.67 -7.19; Pt -3.27 4.78 -4.86; Pt -0.96 3.45 -4.83; Pt -0.95 0.75 -4.82; Pt -3.27 2.09 -4.80; Pt -0.13 2.04 -2.42; Pt -0.14 4.71 -2.36; Pt -2.45 6.08 -2.35; Pt -2.48 3.39 -2.31; Al -3.10 1.90 -0.03; Al -1.57 4.57 -0.02; Al 0.00 1.90 0.05; N -0.01 0.10 0.61; N -3.10 5.48 0.62; N -1.55 2.79 0.64; Al -0.01 0.10 2.52; Al -3.10 5.48 2.53; Al -1.56 2.79 2.53; N 0.00 1.90 3.10; N -3.11 1.90 3.11; N -1.56 4.58 3.11; Al 0.00 1.90 5.00; Al -3.11 1.90 5.01; Al -1.55 4.59 5.01; N -1.55 2.79 5.58; N 0.00 0.11 5.59; N -3.11 5.48 5.59; Al 0.00 0.11 7.49; Al -3.10 5.48 7.49; Al -1.55 2.80 7.49; N -3.10 1.90 8.07; N -1.55 4.59 8.07; N 0.00 1.90 8.07; Al -3.11 1.90 9.97; Al -1.56 4.59 9.97; Al -0.01 1.90 9.97; N -0.01 0.11 10.55; N -3.11 5.48 10.55; N -1.55 2.80 10.55; Al -0.01 0.11 12.45; Al -3.11 5.48 12.45; Al -1.55 2.80 12.45; N -3.11 1.90 13.01; N -1.56 4.59 13.04; N -0.01 1.90 13.04; Al -3.11 1.90 14.90; Al -0.01 1.90 14.94; Al -1.56 4.59 14.95; N -4.64 2.78 15.51; N -3.11 5.50 15.51; N -1.58 2.78 15.51; Al -3.11 5.29 17.39; Al -0.17 0.20 17.40; Al -1.40 2.88 17.40; N -1.56 4.58 17.93; N -0.01 1.90 17.94; N -3.11 1.90 18.06; N -3.10 1.89 19.31; N -3.10 1.86 20.43; N -1.60 4.60 21.68; Pt -3.19 4.60 22.83; Pt -0.82 0.60 22.84; Pt -0.82 3.23 22.85; Pt -3.17 1.92 23.00; Pt -4.59 4.43 25.23; Pt -2.26 5.76 25.34; Pt -2.26 3.08 25.35; Pt -4.58 7.11 25.36"}}, "notes_on_the_results": {"doubts": ["With the film polarised upwards, the bottom electrode's planes 1 and 2, counted from the film, slid over the next by up to 0.7 Å, out of its crystal's stacking.", "With the film polarised upwards, the top electrode's plane 2, counted from the film, slid over the next by 0.7 Å, out of its crystal's stacking.", "With the film polarised downwards, the bottom electrode's plane 2, counted from the film, slid over the next by 0.7 Å, out of its crystal's stacking.", "With the film polarised downwards, the top electrode's plane 2, counted from the film, slid over the next by 0.7 Å, out of its crystal's stacking.", "In the capacitor that it's compared with, the bottom electrode's planes 1 and 2, counted from the film, slid over the next by up to 0.8 Å, out of its crystal's stacking.", "In the capacitor that it's compared with, the top electrode's plane 2, counted from the film, slid over the next by 0.7 Å, out of its crystal's stacking."]}, "run_times": ["r²SCAN+rVV10 relaxation of the film's bulk crystal in VASP (4 atoms): 126 s on 32 vCPUs (AMD EPYC).", "r²SCAN+rVV10, PBEsol, LDA, RPBE, TASK band edges of the film's bulk crystal in VASP (4 atoms): 22 s on 32 vCPUs (AMD EPYC).", "HSE06 band edges of the film's bulk crystal in VASP (4 atoms): 49 s on 32 vCPUs (AMD EPYC).", "r²SCAN+rVV10 Berry phases and PBEsol optical permittivity of the film's bulk crystal in VASP (4 atoms): 206 s on 32 vCPUs (Intel Xeon).", "r²SCAN+rVV10 relaxation of an electrode's bulk crystal in VASP (4 atoms): 309 s on 16 vCPUs (AMD EPYC).", "r²SCAN+rVV10 relaxation and single points of a molecule in VASP (2 atoms): 178 s on 16 vCPUs (AMD EPYC).", "search for an interface's structure with the learned potential PET-MAD, 4 runs (44 to 47 atoms): 262 to 362 s each on 32 vCPUs (AMD EPYC).", "first relaxation of a capacitor with the learned potential PET-MAD, 13 runs (56 to 71 atoms): 11 to 21 s each on 8 vCPUs (AMD EPYC, Intel Xeon).", "r²SCAN+rVV10 relaxation of a capacitor in VASP, with steps from PET-MAD, 14 runs (56 to 71 atoms): 502 to 3,062 s each on 32 vCPUs (AMD EPYC, Intel Xeon).", "r²SCAN+rVV10 single point of a capacitor in VASP, with Bader charges by critic2, 3 runs (68 to 71 atoms): 272 to 317 s each on 32 vCPUs (AMD EPYC, Intel Xeon).", "PBEsol, LDA, RPBE single points of a capacitor in VASP, 3 runs (68 to 71 atoms): 248 to 271 s each on 32 vCPUs (AMD EPYC).", "PBEsol single point of a capacitor in VASP, 3 runs (68 to 71 atoms): 226 to 347 s each on 32 vCPUs (AMD EPYC, Intel Xeon).", "r²SCAN+rVV10 single point of a capacitor with spin in VASP, 3 runs (68 to 71 atoms): 631 to 830 s each on 32 vCPUs (AMD EPYC).", "TASK single point of a capacitor in VASP, 3 runs (68 to 71 atoms): 222 to 374 s each on 32 vCPUs (AMD EPYC).", "r²SCAN+rVV10 band edges and Berry phase of a crystal that repeats the film's middle in VASP, 3 runs (4 atoms): 43 to 57 s each on 32 vCPUs (AMD EPYC, Intel Xeon)."]}